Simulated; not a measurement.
{"formula": "LaCu2SbAs", "space_group": "P4/nmm", "property": "Mössbauer parameters", "of": {"nucleus": "121Sb"}, "method": {"name": "r²SCAN", "program": "our DFT code", "known_error": "In our tests its isomer shifts missed 16 measured ones by 0.5 mm/s on average, and its quadrupole couplings missed 83 measured ones of various elements, three of them Sb's, by 10% in the median."}, "notes": ["The parameters are for atoms at rest. Velocities are for the γ ray of 37.13 keV. The coupling is eQVzz, for the ground level's tabulated quadrupole moment Q of −543 mb (Stone, IAEA, INDC(NDS)-0833, 2021).", "The isomer shift is against InSb, from the density at the nucleus by a straight line that is fitted to the measured shifts of 16 sites. In our tests that line put InSb itself at +0.47 mm/s, and not at zero. How well it ranks similar crystals hasn't been tested.", "Spin–orbit coupling is left out, which can move the gradients at and beside Sb. In our tests it moved some heavy elements' by next to nothing, and Bi's in Bi₂Se₃ by over half."], "values": {"sites": {"Sb": {"isomer_shift_mm_per_s": 2.05, "quadrupole_coupling_mm_per_s": -0.82, "Vzz_1e21_V_per_m2": 1.87, "asymmetry": 0, "Vzz_axis": "along c (towards a neighbouring Cu)"}}}, "structure": {"origin_choice": 2, "cell": {"a": 4.513, "c": 9.955}, "sites": [["La", "2c", 0.25, 0.25, 0.2664], ["Cu", "2a", 0.75, 0.25, 0], ["Cu", "2c", 0.25, 0.25, 0.604], ["Sb", "2c", 0.25, 0.25, 0.8611], ["As", "2b", 0.75, 0.25, 0.5]], "relaxed_in": "r²SCAN", "starting_structure": "a calculated one from the Open Quantum Materials Database"}, "ground_state": {"method": "r²SCAN", "program": "our DFT code", "energy_above_hull_meV_per_atom": 60, "magnetic_order": "none"}, "repeats": [{"of": "a Mössbauer calculation", "report": ["Mössbauer parameters of ¹²¹Sb, by VASP in r²SCAN, for the crystal at rest and without moments. Every atom is held where it was in our DFT code's calculation of the quadrupole splitting.", "Sb: quadrupole coupling eQVzz −0.75 mm/s, from Vzz = +1.72 along c (towards a neighbouring Cu) and η = 0.", "Vzz is in 10²¹ V/m², and the coupling is for Q = −543 mb.", "Spin–orbit coupling is left out, which can move the gradients at and beside Sb.", "By ABINIT in r²SCAN, with every atom held where it was in our DFT code's calculation, the isomer shift of ¹²¹Sb is +2.21 mm/s at Sb. ABINIT freezes the core electrons, so it has a straight-line calibration of its own, which misses 16 measured sites by 0.62 mm/s on average.", "ABINIT's shift is for our DFT code's structure, and comes from a line of its own, fitted to nearly the same measured crystals. The number of sites follows from the structure, which the repeat holds, so it isn't checked."]}], "notes_on_the_results": {"notes": ["By Löwdin's projections, Sb's valence shell holds 1.58 s and 4.07 p electrons, of which the p orbital along the axis of Vzz holds 1.36 electrons, and the two across it 1.35 each on average. These counts move charge from anions to cations, so they compare only between sites with like neighbours, and to about 0.03 electron. In our tests an imbalance of under 0.2 electron followed the gradient poorly. In a few test crystals an s electron was worth about −19 mm/s of shift, and a p electron +1."]}, "run_times": {"this_property": ["Our DFT code, r²SCAN single point with electric field gradients, 2 runs (10 atoms): 15 s (968 k-points) and 21 s (1,960 k-points) on 16 vCPUs (AMD EPYC).", "Our DFT code, r²SCAN single point (10 atoms, 432 k-points): 37 s on 4 vCPUs (AMD EPYC).", "Together these used 12 vCPU-minutes."]}}